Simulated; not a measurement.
{"formula": "K2UTe3O12", "space_group": "R-3m", "property": "altermagnetism and spin splitting", "method": {"name": "r²SCAN", "program": "dft", "known_error": "Its classing of a given order agreed with a second analysis for all 137 antiferromagnets in our tests, so it is as sure as the calculated order and structure."}, "notes": ["These values belong to the calculated collinear order, which may well not be the real one, and another order would have others.", "The values leave out spin–orbit coupling.", "The remaining notes are on the crystal's structure and ground state.", "A partly filled 5f shell has several states in r²SCAN, and a calculation can end in one that is up to 0.1 eV per atom above the lowest, with another gap and another ranking of the magnetic orders.", "The moments on uranium are the spins alone, without the orbital moment, which opposes the spin and is usually as large or larger. The real moments on uranium, and their order, may be quite different, or they may vanish.", "r²SCAN can give a metal moments that are too large, or that the real one lacks, and can choose the wrong order."], "caution": "The crystal's structure or ground state is in some doubt; see the notes after the results.", "values": {"is_altermagnet": false, "largest_spin_moment_within_a_sphere_μB": 0.94}, "structure": {"cell": {"a": 7.329, "c": 18.93}, "sites": [["K", "6c", 0, 0, 0.3939], ["U", "3a", 0, 0, 0], ["Te", "9d", 0.5, 0, 0.5], ["O", "18h", 0.1315, 0.8685, 0.184], ["O", "18h", 0.1366, 0.8634, 0.9333]], "relaxed_in": "r²SCAN", "starting_structure": "a calculated one from the Alexandria database"}, "ground_state": {"method": "r²SCAN", "program": "dft", "energy_above_hull_meV_per_atom": 42, "magnetic_order": "antiferromagnetic", "kind_of_order_is_decided_in_this_method": false}, "notes_on_the_results": {"notes": ["In the calculated order, spins are opposed in 2/3 of the U–U pairs at 7.33 Å and in 1/3 at 7.60 Å. The real crystal's pattern can be another.", "It isn't an altermagnet, since a translation takes one spin's atoms to the other's, which makes the two spins' bands the same at every k-point. None of the orders that were searched is one.", "The remaining notes are on the crystal's structure and ground state.", "The magnetic order is undecided, since the lowest states are too close to rank with confidence.", "The ground state's Fermi level lies about 0.8 eV above a gap of about 1.8 eV, with 4 electrons between them for every 36 atoms. r²SCAN puts the filled 5f levels of uranium too high and the empty ones too low, which can close a gap. Such salts are usually insulators, so the real crystal may well have a gap."]}}